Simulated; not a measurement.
{"formula": "BaH2", "space_group": "P6_3/mmc", "property": "surface energy and band edges", "of": {"face": "(1 0 -1 0)", "termination": "half a plane of H, with BaH at 1.28 Å beneath it as cut"}, "method": {"name": "r²SCAN on a slab, with HSE06 for the band edges that are marked so", "program": "dft", "known_error": "In our tests on ten faces, ionisation energies were on average 0.4 eV off in HSE06 and 0.8 in r²SCAN, and up to 1.1 and 1.7 too low (MgO), and seven faces' affinities 0.3 and 0.4 eV off on average, and up to 0.9 and 1.2; the surface energy is untested."}, "notes": ["The cut leaves half of one plane on each side, and a face that ends in a whole plane can have very different values.", "The cut breaks 30.1 Ba–H (2.56 to 2.97 Å) bonds per nm², for the two new faces together.", "The slab is bare and stoichiometric. A learned potential (PET-OMat) chose its cut and starting positions, from which r²SCAN relaxed it, with its middle held. A reconstruction may have been missed.", "The remaining notes are on the crystal's structure and ground state.", "The gap in r²SCAN is typically 20 to 30% too narrow, by our tests."], "caution": "Some of these results are doubtful; see the notes after them.", "values": {"surface_energy_J_per_m2": 0.5, "ionisation_energy_eV": 4.06, "electron_affinity_eV": 1.77, "ionisation_energy_hse06_eV": 4.33, "electron_affinity_hse06_eV": 1.66, "gap_at_face_eV": 2.29, "tensile_surface_stress_averaged_over_directions_N_per_m": -0.2, "outer_atoms_move_out_from_slab_middle_A": {"H": -0.53}}, "structure": {"cell": {"a": 4.439, "c": 5.995}, "sites": [["Ba", "2c", "1/3", "2/3", 0.25], ["H", "2a", 0, 0, 0], ["H", "2d", "1/3", "2/3", 0.75]], "relaxed_in": "r²SCAN", "starting_structure": "a calculated one from the Materials Cloud three-dimensional crystals database, as copied in the data set Massive Atomic Diversity", "slab": {"atoms": 36, "thickness_A": 23.1, "surface_cell": {"a": 4.44, "b": 6.0, "gamma": 90.0}}}, "ground_state": {"method": "r²SCAN", "program": "dft", "energy_above_hull_meV_per_atom": 20, "magnetic_order": "none"}, "notes_on_the_results": {"notes": ["Relaxed in a learned potential, the crystal itself gains a little by distorting, which may have lowered this surface energy by up to 0.04 J/m².", "The remaining notes are on the crystal's structure and ground state.", "The crystal lies 20 meV per atom above another structure of this formula, a measured one (COD 8103886) in space group Pnma."]}, "run_times": {"this_property": ["The learned potential PET-OMat, first guess at the structure, which DFT may not use (6 atoms): 12 s on 4 vCPUs (AMD EPYC).", "The learned potential PET-OMat, screening and relaxations of candidate slabs, 3 runs (at most 128 atoms): from 83 s (1 face) to 4.3 min (13 faces) on 16 vCPUs (AMD EPYC), summing to 7.6 min.", "r²SCAN relaxation in a fixed cell, 6 runs (cell with vacuum): from 17 s (24 atoms, 12 k-points, 5 steps) to 60 s (48 atoms, 12 k-points, 8 steps) on 16 vCPUs (Intel Xeon), summing to 3.6 min.", "r²SCAN single point, 4 runs (cell with vacuum): from 13 s (36 atoms, 15 k-points) to 38 s (84 atoms, 9 k-points) on 16 vCPUs (Intel Xeon), summing to 1.8 min.", "r²SCAN single point, 6 runs: from 8 s (12 atoms, 75 k-points) to 69 s (36 atoms, 20 k-points, cell with vacuum) on 4 vCPUs (Intel Xeon), summing to 2.4 min.", "r²SCAN single point with band energies, 3 runs (cell with vacuum): from 51 s (48 atoms, 15 k-points, bands at 26 k-points) to 74 s (84 atoms, 9 k-points, bands at 20 k-points) on 16 vCPUs (Intel Xeon), summing to 2.9 min.", "r²SCAN single point with band energies (6 atoms, 100 k-points, bands at 1 k-point): 6 s on 4 vCPUs (Intel Xeon).", "HSE06 single point with band energies (6 atoms, 100 k-points, bands at 1 k-point): 8 s on 16 vCPUs (AMD EPYC).", "HSE06 single point (24 atoms, 9 k-points, cell with vacuum): 25 s on 16 vCPUs (Intel Xeon).", "Together these used 4.5 vCPU-hours.", "These runs were for 3 cuts of its faces together."]}}